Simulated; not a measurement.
{"formula": "Cu2Al2TeS3", "space_group": "C2", "property": "relaxed structure and formation energy", "method": {"name": "r²SCAN", "program": "dft", "known_error": "On compounds other than oxides and halides in our tests, it missed measured formation enthalpies by 0.06 eV per atom and volumes by 1.6% on average. Its competing phases and elements may have used any of our builds. Put on one zero, their energies agreed within 0.13 meV per atom in nine of ten, but about one magnetic run in fifty ended in another state."}, "notes": ["A learned potential took the relaxation's first steps, and DFT finished it. No distortion of lower symmetry was looked for, except any that an order of spins or orbitals brings, so the crystal may be unstable against one.", "The values with spin–orbit coupling rest on a further run, with no atom moved. All the others leave it out.", "The hull is built from a list of measured and predicted phases of these elements, in the same method. Most of those were relaxed by a learned potential and then loosely by DFT, which in a few left the potential's cell as it was.", "In our tests the cohesive energies of 22 transition metals missed by 0.4 eV per atom on average, and a compound carries its elements' errors in proportion.", "A label such as S1 counts that element's sites, in the structure's order.", "The formation energy is relative to fcc Cu, fcc Al, trigonal Te and orthorhombic S₈.", "Our list of phases has no other structure of this formula, so none was compared.", "r²SCAN puts Cu's and Ag's filled d levels too high, so such a compound's gap is typically 0.6 to 1.1 eV too narrow, and can close."], "structure": {"cell": {"a": 12.073, "b": 5.477, "c": 5.485, "beta": 116.09}, "sites": [["Cu", "4c", 0.1373, 0, 0.8612], ["Al", "4c", 0.1321, 0.5441, 0.4006], ["Te", "2a", 0, 0.2658, 0], ["S", "2b", 0, 0.7727, 0.5], ["S", "4c", 0.25, 0.2785, 0.7402]], "relaxed_in": "r²SCAN", "before_relaxation": {"source": "a calculated one from the Open Quantum Materials Database", "space_group": "C2", "cell": {"a": 12.139, "b": 5.513, "c": 5.515, "beta": 116.16}, "sites": [["Cu", "4c", 0.1371, 0, 0.8623], ["Al", "4c", 0.1324, 0.5453, 0.4021], ["Te", "2a", 0, 0.2666, 0], ["S", "2b", 0, 0.7746, 0.5], ["S", "4c", 0.2499, 0.278, 0.7413]]}}, "values": {"formation_energy_eV_per_atom": -0.789, "energy_above_hull_meV_per_atom": 46, "cohesive_energy_eV_per_atom": 4.05, "band_gap_eV": 1.62, "gap_is_direct": true, "least_direct_gap_eV": 1.62, "density_g_per_cm3": 4.13, "volume_Å3_per_atom": 20.36, "magnetic_order": "none", "formation_energy_with_spin_orbit_eV_per_atom": -0.786, "band_gap_with_spin_orbit_eV": 1.61, "least_direct_gap_with_spin_orbit_eV": 1.61, "dimensions_of_bonding": 3, "is_polar": true, "nearest_neighbours_Å": {"Al–S": 2.27, "Cu–S": 2.31, "Cu–Te": 2.56}, "neighbours": {"Cu": "3 S (1 at 2.31, 1 at 2.33 and 1 at 2.34 Å) and 1 Te at 2.56 Å [CuS₃Te, with angles of 102 to 116°]", "Al": "3 S (1 at 2.27, 1 at 2.29 and 1 at 2.30 Å) and 1 Te at 2.57 Å [AlS₃Te tetrahedron, angles 104 to 114°]", "Te": "2 Cu at 2.56 Å and 2 Al at 2.57 Å", "S1": "2 Al at 2.27 Å and 2 Cu at 2.31 Å", "S2": "2 Al at 2.29 and 2.30 Å and 2 Cu at 2.33 and 2.34 Å"}, "shortest_distances_of_other_pairs_Å": {"Cu–Al": 3.53, "Cu–Cu": 3.68, "Al–Al": 3.75}, "lowest_mixture_of_other_formulas": [{"formula": "CuAlS2", "space_group": "I-42d", "share_of_atoms": 0.75, "formation_energy_eV_per_atom": -0.971, "structure_is_from": "the Materials Project"}, {"formula": "CuAlTe2", "space_group": "I-42d", "share_of_atoms": 0.25, "formation_energy_eV_per_atom": -0.425, "structure_is_from": "the Materials Project"}], "energy_above_that_mixture_meV_per_atom": 46}, "notes_on_the_results": {"notes": ["Through its 1 Te and 3 S, Cu shares corners with 4 Cu (Cu–S/Te–Cu 104 to 115°) and 8 Al. Through its 1 Te and 3 S, Al shares corners with 8 Cu and 4 Al (Al–S/Te–Al 107 to 113°).", "No moments survive from a start with parallel spins.", "The band gap is direct, at Γ."]}, "run_times": {"relaxation_and_ground_state": ["The learned potential PET-MAD, first guess at the structure, which DFT may not use (8 atoms): 16 s on 4 vCPUs (AMD EPYC).", "r²SCAN single point, 3 runs (8 atoms): from 6 s (36 k-points) to 16 s (245 k-points) on 4 vCPUs (AMD EPYC), summing to 32 s.", "r²SCAN relaxation (8 atoms, 60 k-points, 5 steps): 10 s on 4 vCPUs (AMD EPYC).", "r²SCAN single point with band energies, 2 runs (8 atoms, 60 k-points): 7 s (bands at 5 k-points) and 17 s (bands at 110 k-points) on 4 vCPUs (AMD EPYC).", "r²SCAN+SOC single point with band energies (8 atoms, 36 k-points, bands at 9 k-points): 18 s on 4 vCPUs (AMD EPYC).", "Together these used 6.7 vCPU-minutes."]}}